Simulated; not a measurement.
{"formula": "La5In2Sn2", "space_group": "Cmce", "property": "relaxed structure and formation energy", "method": {"name": "r²SCAN", "program": "dft", "known_error": "On alloys and other crystals with few anions or none in our tests, it missed measured formation enthalpies by 0.05 eV per atom and volumes by 1.5% on average. Its competing phases and elements may have used any of our builds. Put on one zero, their energies agreed within 0.13 meV per atom in nine of ten, but about one magnetic run in fifty ended in another state."}, "notes": ["A learned potential took the relaxation's first steps, and DFT finished it. No distortion of lower symmetry was looked for, except any that an order of spins or orbitals brings, so the crystal may be unstable against one.", "The values with spin–orbit coupling rest on a further run, with no atom moved and the spins started along c. All the others leave it out.", "The hull is built from a list of measured and predicted phases of these elements, in the same method. Most of those were relaxed by a learned potential and then loosely by DFT, which in a few left the potential's cell as it was.", "The states at the Fermi level are averaged over about 0.1 eV.", "A label such as La1 counts that element's sites, in the structure's order.", "The formation energy is relative to double hcp La, tetragonal In and grey Sn.", "Our list of phases has no other structure of this formula, so none was compared.", "r²SCAN puts grey tin, the reference for Sn, about 0.1 eV per atom too far below white tin, the metal (against the real difference in Mehl et al., arXiv:2010.07168). So a metal's formation energy can be about 0.1 eV too high for each Sn atom, as our fit to measured intermetallics also finds, with a wide scatter. That changes its energy above the hull only where elemental Sn is a competing phase.", "r²SCAN can give a metal moments that are too large, or that the real one lacks, and can choose the wrong order."], "values": {"formation_energy_eV_per_atom": -0.713, "energy_above_hull_meV_per_atom": 73, "cohesive_energy_eV_per_atom": 4.15, "band_gap_eV": 0.0, "states_at_fermi_level_per_eV_per_atom": 0.9, "unenhanced_sommerfeld_coefficient_mJ_per_K2_per_mol_of_atoms": 2.11, "density_g_per_cm3": 6.33, "volume_Å3_per_atom": 33.88, "magnetic_order": "ferromagnetic", "kind_of_order_is_decided_in_this_method": true, "net_moment_μB_per_formula_unit": 1.56, "formation_energy_with_spin_orbit_eV_per_atom": -0.718, "band_gap_with_spin_orbit_eV": 0.0, "states_at_fermi_level_with_spin_orbit_per_eV_per_atom": 0.9, "dimensions_of_bonding": 3, "is_polar": false, "nearest_neighbours_Å": {"Sn–Sn": 2.97, "La–Sn": 3.32, "La–In": 3.33}, "neighbours": {"La1": "4 Sn (2 at 3.38 and 2 at 3.40 Å), 2 In at 3.49 Å and 8 La (4 at 3.85 and 4 at 3.93 Å)", "La2": "3 Sn (1 at 3.32, 1 at 3.47 and 1 at 3.48 Å), 3 In (1 at 3.33, 1 at 3.34 and 1 at 3.42 Å) and 3 La (1 at 3.85, 1 at 3.93 and 1 at 3.98 Å)", "In": "7 La at 3.33 to 3.49 Å", "Sn": "1 Sn at 2.97 Å and 8 La at 3.32 to 3.48 Å"}, "lowest_mixture_of_other_formulas": [{"formula": "La4Sn3", "space_group": "I-43d", "share_of_atoms": 0.389, "formation_energy_eV_per_atom": -0.931, "structure_is_by_analogy": true}, {"formula": "LaIn", "space_group": "I4/mmm", "share_of_atoms": 0.333, "formation_energy_eV_per_atom": -0.66, "structure_is_from": "our own calculations"}, {"formula": "La3InSn", "space_group": "Fmm2", "share_of_atoms": 0.278, "formation_energy_eV_per_atom": -0.735, "structure_is_by_analogy": true}], "energy_above_that_mixture_meV_per_atom": 73}, "structure": {"cell": {"a": 16.663, "b": 8.536, "c": 8.574}, "sites": [["La", "4a", 0, 0, 0], ["La", "16g", 0.137, 0.1816, 0.3259], ["In", "8d", 0.2096, 0, 0], ["Sn", "8f", 0, 0.1213, 0.6243]], "relaxed_in": "r²SCAN", "before_relaxation": {"source": "a calculated one from the Alexandria database", "space_group": "Cmce", "cell": {"a": 16.662, "b": 8.494, "c": 8.546}, "sites": [["La", "4a", 0, 0, 0], ["La", "16g", 0.1359, 0.1844, 0.3237], ["In", "8d", 0.2124, 0, 0], ["Sn", "8f", 0, 0.1221, 0.6256]]}}, "run_times": {"relaxation_and_ground_state": ["The learned potential PET-MAD, first guess at the structure, which DFT may not use (18 atoms): 27 s on 4 vCPUs (Intel Xeon).", "r²SCAN single point, 2 runs (18 atoms): 50 s (72 k-points, light settings) and 94 s (3×3×3 k-mesh, spin-polarised) on 4 vCPUs (Intel Xeon).", "r²SCAN single point, 11 runs (spin-polarised): from 13 s (18 atoms, 64 k-points, light settings) to 2.3 min (36 atoms, 32 k-points, light settings) on 16 vCPUs, summing to 12 min.", "r²SCAN relaxation (18 atoms, 90 k-points, spin-polarised, 5 steps): 1.9 min on 16 vCPUs (Intel Xeon).", "r²SCAN single point with band energies (18 atoms, 144 k-points, bands at 82 k-points, spin-polarised): 69 s on 16 vCPUs (AMD EPYC).", "r²SCAN single point with density of states (18 atoms, 36 k-points, 288-point k-mesh for the density of states, spin-polarised): 36 s on 16 vCPUs (AMD EPYC).", "r²SCAN+SOC single point with density of states (18 atoms, 36 k-points, 288-point k-mesh for the density of states): 2.8 min on 16 vCPUs (AMD EPYC).", "Together these used 5.1 vCPU-hours."]}}